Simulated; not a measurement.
{"formula": "In2SiF6", "space_group": "P6_3mc", "property": "relaxed structure and formation energy", "method": {"name": "r²SCAN", "program": "dft", "known_error": "On oxides and halides in our tests, it missed measured formation enthalpies by 0.07 eV per atom and volumes by 1% on average. Its competing phases and elements may have used any of our builds. Put on one zero, their energies agreed within 0.13 meV per atom in nine of ten, but about one magnetic run in fifty ended in another state."}, "notes": ["The hull is built from a list of measured and predicted phases of these elements, in the same method. Most of those were relaxed by a learned potential and then loosely by DFT, which in a few left the potential's cell as it was.", "A label such as In1 counts that element's sites, in the structure's order.", "The formation energy is relative to tetragonal In, diamond Si and F₂ molecules.", "The gap of a halide in r²SCAN is typically 25 to 35% too narrow, by our tests."], "values": {"formation_energy_eV_per_atom": -2.737, "energy_above_hull_meV_per_atom": 22, "cohesive_energy_eV_per_atom": 4.37, "band_gap_eV": 4.01, "gap_is_direct": true, "least_direct_gap_eV": 4.01, "density_g_per_cm3": 4.3, "volume_Å3_per_atom": 15.95, "magnetic_order": "none", "dimensions_of_bonding": 3, "is_polar": true, "nearest_neighbours_Å": {"Si–F": 1.7, "In–F": 2.8}, "neighbours": {"In1": "12 F (3 at 2.92, 6 at 3.03 and 3 at 3.36 Å)", "In2": "12 F (3 at 2.80, 6 at 2.92 and 3 at 3.22 Å)", "Si": "6 F at 1.70 Å [SiF₆ octahedron]", "F1": "1 Si at 1.70 Å and 4 In (3 at 2.92 and 1 at 3.36 Å)", "F2": "1 Si at 1.70 Å and 4 In (1 at 2.80, 2 at 3.03 and 1 at 3.22 Å)"}, "shortest_distances_of_other_pairs_Å": {"In–Si": 3.51, "In–In": 3.97}, "lowest_mixture_of_other_formulas": [{"formula": "SiF4", "space_group": "I-43m", "share_of_atoms": 0.556, "formation_energy_eV_per_atom": -3.381, "structure_is_from": "the Materials Project"}, {"formula": "InF2", "space_group": "C2/c", "share_of_atoms": 0.333, "formation_energy_eV_per_atom": -2.498, "structure_is_from": "Alexandria"}, {"formula": "In", "share_of_atoms": 0.111}], "energy_above_that_mixture_meV_per_atom": -26}, "structure": {"cell": {"a": 5.815, "c": 9.803}, "sites": [["In", "2a", 0, 0, 0], ["In", "2b", "1/3", "2/3", 0.216], ["Si", "2b", "1/3", "2/3", 0.8197], ["F", "6c", 0.1946, 0.8054, 0.7213], ["F", "6c", 0.4715, 0.5285, 0.9197]], "relaxed_in": "r²SCAN", "before_relaxation": {"source": "a calculated one from the Open Quantum Materials Database", "space_group": "P6_3mc", "cell": {"a": 5.571, "c": 8.983}, "sites": [["In", "2a", 0, 0, 0], ["In", "2b", "1/3", "2/3", 0.2202], ["Si", "2b", "1/3", "2/3", 0.8367], ["F", "6c", 0.188, 0.812, 0.7301], ["F", "6c", 0.478, 0.522, 0.9474]]}}, "notes_on_the_results": {"notes": ["DFT reaches this structure both by itself and after a learned potential has taken the relaxation's first steps. No distortion of lower symmetry was looked for, except any that an order of spins or orbitals brings, so the crystal may be unstable against one.", "Through its 12 F, In1 shares faces with 8 In and 3 Si, and corners with 6 In and 3 Si. Through its 12 F, In2 shares faces with 6 In and 4 Si, and corners with 12 In. Through its 6 F, Si shares faces with 7 In, and corners with 3 In.", "The crystal lies 22 meV per atom above another structure of this formula, one built by analogy with a form of In₂TiF₆, in space group Fmmm. That structure has a formation energy of −2.758 eV per atom and 16.7 Å³ per atom, and is listed with 9 atoms in its primitive cell. On its own mesh of k-points, that structure's gap is 3.1 eV in r²SCAN.", "No moments survive from a start with parallel spins.", "The band gap is direct, at M."]}, "run_times": {"relaxation_and_ground_state": ["The learned potential PET-MAD, first guess at the structure, which DFT may not use (18 atoms): 11 s on 4 vCPUs (Intel Xeon).", "r²SCAN single point, 2 runs (18 atoms, 48 k-points, spin-polarised): 24 to 27 s each on 4 vCPUs (Intel Xeon).", "r²SCAN relaxation, 3 runs (18 atoms): from 13 s (32 k-points, 2 steps) to 29 s (48 k-points, 7 steps) on 4 vCPUs (Intel Xeon), summing to 66 s.", "r²SCAN relaxation (18 atoms, 196 k-points, 2 steps): 7 s on 16 vCPUs (AMD EPYC).", "r²SCAN single point with band energies (18 atoms, 48 k-points, bands at 50 k-points): 13 s on 16 vCPUs (Intel Xeon).", "r²SCAN single point with band energies (18 atoms, 48 k-points, bands at 29 k-points): 33 s on 4 vCPUs (Intel Xeon).", "Together these used 16 vCPU-minutes."]}}